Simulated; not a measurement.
{"formula": "MoN", "space_group": "Pm-3m", "property": "surface energy and work function", "of": {"face": "(1 0 0)", "terminations": ["Mo2N, with MoN2 at 2.05 Å beneath it as cut", "MoN2, with Mo2N at 2.05 Å beneath it as cut"]}, "method": {"name": "r²SCAN on a slab", "program": "dft", "known_error": "In our r²SCAN tests, work functions were 0.2 eV too low on average and up to 0.7 (37 faces of 16 crystals), and five elements' mean surface energies within 21% of measurement; compounds' are untested."}, "notes": ["The surface stress is rough: in our test on one face of a metal, it went from 0.8 to 1.9 N/m with the mesh and the thickness.", "The cut breaks 23.9 Mo–Mo (2.89 Å) and 11.9 Mo–N (2.05 Å) bonds per nm², for the two new faces together.", "The slab's two sides differ, so its energy and stress are their means, and any pair of numbers is in the order of the terminations.", "The slab is bare and stoichiometric. A learned potential (PET-OMat) chose its cut and starting positions, from which r²SCAN relaxed it, with its middle held. A reconstruction may have been missed, and no other thickness was tried."], "caution": "The crystal's structure or ground state is in some doubt; see the notes after the results.", "structure": {"cell": {"a": 4.094}, "sites": [["Mo", "3c", 0, 0.5, 0.5], ["N", "3d", 0.5, 0, 0]], "relaxed_in": "r²SCAN", "starting_structure": "a calculated one from the Alexandria database", "slab": {"atoms": 24, "thickness_A": 16.4, "surface_cell": {"a": 4.09, "b": 4.09, "gamma": 90.0}}}, "values": {"mean_surface_energy_J_per_m2": 1.79, "work_function_eV": [3.62, 4.7], "mean_tensile_surface_stress_averaged_over_directions_N_per_m": 3.9, "outer_atoms_move_out_from_slab_middle_A": [{"Mo": -0.08, "N": 0.4}, {"Mo": -0.06, "N": 0.01}]}, "measured": ["Measured on MoN (phase not stated): work function 5.33 eV (capacitor top electrode material)."], "ground_state": {"method": "r²SCAN", "program": "dft", "energy_above_hull_meV_per_atom": 102, "magnetic_order": "none"}, "notes_on_the_results": {"notes": ["The remaining notes are on the crystal's structure and ground state.", "Another structure of this formula, a measured one (COD 1532798) in space group P6_3mc, lies 69 meV per atom below the crystal."]}, "run_times": {"this_property": ["The learned potential PET-OMat, first guess at the structure, which DFT may not use (6 atoms): 12 s on 4 vCPUs (AMD EPYC).", "The learned potential PET-OMat, screening and relaxations of candidate slabs, 3 runs (at most 112 atoms): from 36 s (1 face) to 3.7 min (7 faces) on 16 vCPUs, summing to 5.1 min.", "r²SCAN relaxation in a fixed cell, 3 runs (cell with vacuum): from 14 s (24 atoms, 81 k-points, 6 steps) to 2.2 min (60 atoms, 28 k-points, 11 steps) on 16 vCPUs (AMD EPYC), summing to 3.1 min.", "r²SCAN single point, 4 runs: from 16 s (24 atoms, 196 k-points, cell with vacuum) to 73 s (60 atoms, 60 k-points, cell with vacuum) on 16 vCPUs, summing to 3.9 min.", "r²SCAN single point, 2 runs (6 atoms): 13 s (3,136 k-points) and 31 s (3,220 k-points) on 4 vCPUs (AMD EPYC).", "Together these used 3.3 vCPU-hours.", "These runs were for 3 cuts of its faces together."]}}